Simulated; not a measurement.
{"formula": "C24H20O4PRe", "space_group": "I-4", "property": "refractive index and optical absorption", "method": {"name": "r²SCAN+rVV10 by independent particles, moved to HSE06's gap, without excitons, local fields, phonons or spin–orbit coupling", "program": "dft", "known_error": "In our tests on three crystals of molecules or rare-gas atoms the refractive index was 6 to 9% too high, partly because their relaxed cells are denser than the measured ones."}, "notes": ["If p, d or f levels of Re form a band edge, spin–orbit coupling mixes them, which can brighten a weak or forbidden transition, though not one that parity forbids.", "The onsets rest on HSE06's gap, which is too narrow in such crystals, and leave out excitons, which lower a real edge and so take back much of that error, or reverse it. In our two tests, that gap lay 0.3 and 0.4 eV above the measured edge of absorption.", "Coordinates of k are in the reciprocal axes of the conventional cell.", "The remaining notes are on the crystal's structure and ground state.", "In a crystal of molecules, the gap in r²SCAN+rVV10 was typically 35 to 45% narrower than by G₀W₀ in our tests."], "caution": "The crystal's structure or ground state is in some doubt; see the notes after the results.", "values": {"refractive_index_at_long_wavelengths": 1.83, "electronic_permittivity": 3.35, "refractive_index_at_589_nm": 1.88, "refractive_index_at_589_nm_by_polarisation": {"across c": 1.9, "along c": 1.83}, "birefringence_at_long_wavelengths": 0.062, "birefringence_at_589_nm": 0.07, "abbe_number": 23, "onset_of_direct_absorption_at_1_per_μm_eV": 4.99, "onset_above_band_gap_eV": 0.09, "onset_of_direct_absorption_at_10_per_μm_eV": 5.0, "direct_absorption_at_589_nm_per_μm": 0, "efficiency_of_an_ideal_solar_cell_0.5_μm_thick_by_direct_absorption_percent": 0.0}, "structure": {"cell": {"a": 12.287, "c": 6.788}, "sites": [["Re", "2a", 0, 0, 0], ["H", "8g", 0.0107, 0.261, 0.2963], ["H", "8g", 0.0324, 0.6661, 0.9554], ["H", "8g", 0.0836, 0.8623, 0.523], ["H", "8g", 0.0942, 0.2357, 0.7388], ["H", "8g", 0.2209, 0.7916, 0.7556], ["C", "8g", 0.0481, 0.7058, 0.3985], ["C", "8g", 0.054, 0.3519, 0.962], ["C", "8g", 0.0708, 0.5945, 0.4052], ["C", "8g", 0.1025, 0.7762, 0.5251], ["C", "8g", 0.1254, 0.2967, 0.8392], ["C", "8g", 0.18, 0.7363, 0.6558], ["P", "2c", 0, 0.5, 0.25], ["O", "8g", 0.1054, 0.9552, 0.852]], "relaxed_in": "r²SCAN+rVV10", "starting_structure": "a measured one from the Crystallography Open Database"}, "ground_state": {"method": "r²SCAN+rVV10", "program": "dft", "energy_above_hull_meV_per_atom": 208, "magnetic_order": "none"}, "notes_on_the_results": {"notes": ["Every transition is moved up by 0.80 eV, which makes the least direct gap 4.99 eV, as in HSE06. The band gap in HSE06 is 4.90 eV, and without phonons nothing is absorbed between the two.", "The transition across r²SCAN+rVV10's least direct gap, at a point near k = (0, 0, 0.59), is weak: its Kane energy 2|p|²/m is 0.65 eV, as a mean over polarisations (0.98 across c and 0.00 along c). That is summed over the 2 transitions within about 0.03 eV of the lowest. The first transition at that point whose mean Kane energy is 1 eV or more lies 0.18 eV higher. But absorption is strong just above that gap, so the transition across the least direct gap doesn't describe the edge.", "The polarisations' onsets lie close together: their spread, from where one reaches 1 per μm to where all do, is 0.01 eV.", "Up to 12 eV, the mean ε₂, smoothed by 0.1 eV, has 6 peaks, of which the lowest in energy and the most prominent are 6.9 at 5.7 eV, 2.0 at 8.7 eV, 2.3 at 10.2 eV and 3.3 at 11.5 eV.", "The remaining notes are on the crystal's structure and ground state.", "The crystal's relaxation moved far from the starting structure."]}, "run_times": {"this_property": ["HSE06 single point with band energies (50 atoms, 3×3×3 k-mesh, bands at 7 k-points): 88 s on 16 vCPUs (Intel Xeon).", "r²SCAN+rVV10 single point with independent-particle optics (50 atoms, 32 k-points, 16-point k-mesh for the optics, 208 bands, k·p interpolation between the k-points): 39 s on 16 vCPUs (Intel Xeon).", "r²SCAN+rVV10 single point with independent-particle optics (50 atoms, 32 k-points, 1 k-point for the optics, 82 empty bands): 51 s on 16 vCPUs (Intel Xeon).", "Together these used 47 vCPU-minutes."]}}